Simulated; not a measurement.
{"formula": "HfAuB", "space_group": "Cmcm", "property": "electric field gradients and quadrupole couplings", "method": {"name": "r²SCAN", "program": "dft", "known_error": "These runs use's own PAW data, which differ from the ground state's."}, "notes": ["The gradients are for atoms at rest. Vzz is the tensor's principal value of largest size. A coupling is the size of eQVzz/h, for the isotope's tabulated quadrupole moment Q (Stone, IAEA, INDC(NDS)-0833, 2021).", "Spin–orbit coupling is left out, which can move the gradients at and beside Hf and Au. In our tests it moved some heavy elements' by next to nothing, and Bi's in Bi₂Se₃ by over half."], "caution": "Some of these results are doubtful; see the notes after them.", "structure": {"cell": {"a": 3.569, "b": 14.649, "c": 3.218}, "sites": [["Hf", "4c", 0, 0.0889, 0.25], ["Au", "4c", 0, 0.3016, 0.25], ["B", "4c", 0, 0.4714, 0.25]], "relaxed_in": "r²SCAN", "starting_structure": "a calculated one from the Alexandria database"}, "values": {"sites": {"Hf": {"Vzz_1e21_V_per_m2": -5.48, "asymmetry": 0.11, "isotope": "177Hf", "quadrupole_coupling_size_MHz": 446, "highest_NQR_line_MHz": 95.5}, "Au": {"Vzz_1e21_V_per_m2": -9.72, "asymmetry": 0.39, "Vzz_axis": "along b (towards a neighbouring B)", "isotope": "197Au", "quadrupole_coupling_size_MHz": 129, "highest_NQR_line_MHz": 65.9}, "B": {"Vzz_1e21_V_per_m2": 0.5, "asymmetry": 0.18, "isotope": "11B", "quadrupole_coupling_size_MHz": 0.493, "highest_NQR_line_MHz": 0.248}}}, "ground_state": {"method": "r²SCAN", "program": "dft", "energy_above_hull_meV_per_atom": 77, "magnetic_order": "none"}, "notes_on_the_results": {"notes": ["By Löwdin's projections in the DFT code, Au's d orbitals hold 9.56 electrons, and dxy + dx²−y² − (dxz + dyz)/2 − dz² is +0.06, with z along the axis of Vzz. These counts move charge from anions to cations, so they compare only between sites with like neighbours, and to about 0.03 electron. A positive imbalance makes Vzz more positive, but uneven p orbitals, which aren't counted, often outweigh it.", "The gradient at Au is less sure than the known error says. Those of linear gold(I) were 11 to 38% too small, and those of square-planar gold(III) up to 1.9 mm/s off, most of all where the measured one is near zero.", "At Hf and B, a coarser mesh of k-points may change the gradient by up to a quarter, or by 0.04 × 10²¹ V/m² where it is small."]}, "run_times": {"this_property": ["r²SCAN single point with electric field gradients (6 atoms, 4,608 k-points): 2.8 min on 4 vCPUs (Intel Xeon).", "r²SCAN single point with electric field gradients on a coarser k-mesh as a check (6 atoms, 2,160 k-points): 60 s on 4 vCPUs (Intel Xeon).", "r²SCAN single point (6 atoms, 1,024 k-points): 31 s on 4 vCPUs (Intel Xeon).", "Together these used 17 vCPU-minutes."]}}